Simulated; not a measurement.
{"formula": "HgZnTe2", "space_group": "Pna2_1", "property": "effective masses", "method": {"name": "r²SCAN+rVV10 without spin–orbit coupling or phonons, as the bare bands' conductivity masses, averaged over each edge's carriers at 300 K", "program": "The DFT code and BoltzTraP2 26.3.1", "known_error": "In our tests against HSE06 with spin–orbit coupling, r²SCAN's mean masses were 8% off for the electrons of 12 semiconductors and 13% off for the holes of nine, which were mostly too light."}, "notes": ["A carrier's mass is the harmonic mean over directions.", "The distance to the next band is the least at one k-point, among the states within 0.1 eV of the edge.", "Spin–orbit coupling on its heavy atoms can change the masses markedly.", "The remaining notes are on the crystal's structure and ground state.", "The ground state's two gaps alone don't show whether spin–orbit coupling has inverted the bands.", "Without spin–orbit coupling, a narrow gap in r²SCAN+rVV10 of a compound of Sb, Te, Hg or Tl can be too wide as well as too narrow.", "With spin–orbit coupling a gap in r²SCAN+rVV10 is usually too narrow, unless the bands are inverted, so it needn't be nearer the real one than the gap without."], "structure": {"cell": {"a": 7.673, "b": 8.883, "c": 7.317}, "sites": [["Hg", "4a", 0.0865, 0.1242, 0], ["Zn", "4a", 0.079, 0.6255, 0.0032], ["Te", "4a", 0.0714, 0.6139, 0.6428], ["Te", "4a", 0.0948, 0.1362, 0.6148]], "relaxed_in": "r²SCAN+rVV10", "starting_structure": "a calculated one from the Alexandria database"}, "values": {"electron_mass_mₑ": 0.063, "electron_masses_by_direction_mₑ": {"along c": 0.058, "along b": 0.064, "along a": 0.067}, "electron_density_of_states_mass_mₑ": 0.058, "effective_density_of_conduction_states_at_300_K_per_cm3": 3.5e+17, "conduction_bottom_at": "Γ", "distance_to_the_next_conduction_band_eV": 0.54, "hole_mass_mₑ": 0.7, "hole_masses_by_direction_mₑ": {"along a": 0.6, "along b": 0.62, "along c": 0.98}, "hole_density_of_states_mass_mₑ": 1.1, "effective_density_of_valence_states_at_300_K_per_cm3": 2.8e+19, "valence_top_at": "Γ", "distance_to_the_next_valence_band_eV": 0.0}, "ground_state": {"method": "r²SCAN+rVV10", "program": "dft", "energy_above_hull_meV_per_atom": 8, "magnetic_order": "none"}, "notes_on_the_results": {"notes": ["Two bands meet at the valence top, to within 5 meV.", "The remaining notes are on the crystal's structure and ground state.", "Another structure of this formula, one built by analogy in space group I-42d, lies 5 meV per atom below the crystal."]}, "run_times": {"this_property": ["r²SCAN+rVV10 single point with band energies, 6 runs (16 atoms, 48 k-points): from 18 s (bands at 30 k-points) to 2.0 min (bands at 320 k-points) on 16 vCPUs (AMD EPYC), summing to 6.7 min.", "BoltzTraP2, band interpolation and Boltzmann transport (16 atoms, 4 bands, 376 irreducible k-points): 12 s on 4 vCPUs (Intel Xeon).", "Together these used 1.8 vCPU-hours."]}}